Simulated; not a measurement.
{"formula": "InNbO4", "space_group": "C2/m", "property": "point defect", "of": {"defect": "Dy on In's site"}, "method": {"name": "HSE06 supercell at one k-point, with the atoms held where r²SCAN left them after a search in PBEsol, and corrected for its size, with the 4f electrons of Dy held in the core, as many as Dy³⁺ has", "program": "VASP 6.6.1, with our DFT code for the band gap and the permittivities, and pydefect 0.10.1 for the correction", "known_error": "This sort of defect wasn't checked systematically, but donors' levels deeper than 0.1 eV were 0.3 eV from measured ones on average, and anion vacancies' 0.5 eV; any level at which the 4f shell of Dy gains or loses an electron is missing, and so is any charge that needs one."}, "notes": ["Charges from +2 to −2 were calculated, in a supercell of 72 atoms whose images lie 9.9 Å apart. There, at one mean-value k-point, away from Γ, VASP relaxed 17 defect structures with PBEsol, and then, with r²SCAN, the best at each charge that the defect held. A relaxation stops, often at its first step in the second functional, once it is predicted to gain under 4 meV more in the first or 8 meV in the second, and that gain is counted. One that runs out of steps may have up to 50 meV left. The size correction (after Kumagai and Oba) uses a static permittivity of 11 to 32 by axis.", "The 4f electrons of Dy are held in the core, so any band edge, level or trapping that they would bring is left out.", "An electron that might trap itself beside it wasn't sought. This Dy has no valence electron left to give once the defect's charge is 0, so at +2 the further holes are on the host's atoms. Only the nearest neighbours are listed, so longer bonds may be left out.", "In such a compound of Nb, HSE06's gap may be too wide as well as too narrow, and the levels' depths err with it.", "The remaining notes are on the crystal's structure and ground state.", "In a wide-gap oxide of Ti, V, Nb, Ta, Mo or W, the gap in r²SCAN is typically 0 to 15% below the measured edge of absorption, by our tests."], "caution": "Some of these results are doubtful; see the notes after them.", "structure": {"cell": {"a": 13.252, "b": 3.89, "c": 6.967, "beta": 107.35}, "sites": [["In", "4i", 0.1942, 0, 0.2986], ["Nb", "4i", 0.0985, 0, 0.7177], ["O", "4i", 0.0502, 0, 0.3695], ["O", "4i", 0.1312, 0, 0.9877], ["O", "4i", 0.2468, 0, 0.6472], ["O", "4i", 0.3731, 0, 0.3051]], "relaxed_in": "r²SCAN", "starting_structure": "a calculated one from the Open Quantum Materials Database"}, "values": {"host_band_gap_eV": 5.05, "stable_charges": null, "transition_levels": [{"charges": "+2/0", "above_valence_band_eV": null, "below_conduction_band_eV": null}]}, "ground_state": {"method": "r²SCAN", "program": "our DFT code", "energy_above_hull_meV_per_atom": 45, "magnetic_order": "none"}, "notes_on_the_results": {"notes": ["VASP then ran HSE06 on three of the defect's structures and on the perfect cell, with the atoms held. Those are the states that were stable in r²SCAN or might become so, and the hybrid hasn't tested any other charge. The valence-band top is the perfect cell's highest level, moved by r²SCAN's step from its k-point to the true top, and the gap of 5.1 eV is HSE06's by our DFT code.", "The study in r²SCAN has these doubts. At a charge of +2, but for the move of the valence-band top to HSE06's, holes are bound hardly more deeply than in the perfect crystal, if at all, and may lie on the host. So that charge isn't counted. Whether a charge more positive than 0 is stable isn't known, since that turns on an energy that this method can't give. The hybrid ran only on its structures, so a level beside a charge of +2 isn't settled here either.", "As the Fermi level rises through the gap, the defect's charge seems to go from +2 to 0. (+2/0) isn't settled, and came out 0.80 eV above the valence-band top and 4.25 eV below the conduction-band bottom. It takes more than one electron at once (negative U), and there the charge +1 lies 0.32 eV higher. No negative state was found to be stable in the gap.", "Counting from the valence-band top, the study from r²SCAN's energies, in the same gap, has (+2/0) at 0.73 eV. Not all of that study's levels are settled.", "At a charge of 0, it has 6 O at 2.13 to 2.42 Å, where In had 6 O at 2.08 to 2.36 Å. At a charge of +2, it has 6 O at 2.14 to 2.42 Å, where In had 6 O at 2.08 to 2.36 Å, and one O atom has moved 1.0 Å off its site, and two O have formed a bond of 1.50 Å.", "At a charge of +2, HSE06 leaves a force of 1.2 eV/Å, net of any in the perfect cell, on an atom, so that state might gain up to some tenths of an eV by relaxing.", "The remaining notes are on the crystal's structure and ground state.", "The crystal lies 45 meV per atom above another structure of this formula, a measured one (COD 1524100) in space group P2/c."]}, "run_times": {"this_property": ["Our DFT code, r²SCAN single point (12 atoms, 72 k-points): 7 s on 4 vCPUs (Intel Xeon).", "Our DFT code, HSE06 single point with band energies (12 atoms, 36 k-points, bands at 5 k-points): 40 s on 16 vCPUs (Intel Xeon).", "Our DFT code, r²SCAN single point with band energies (12 atoms, 135 k-points, bands at 4 k-points): 13 s on 4 vCPUs (Intel Xeon).", "Our DFT code, r²SCAN DFPT Γ-point phonons, permittivity and Born charges with their ground state (12 atoms, 72 k-points, further k-points of its own for the field's response): 22 s on 16 vCPUs (AMD EPYC).", "pydefect, finite-size charge corrections, 22 runs: 2 to 4 s each on 4 vCPUs, summing to 55 s.", "Its runs, timed or not, include those on the perfect crystal, and the semilocal search for the defect's structures."]}}